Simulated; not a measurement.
{"material": "amorphous SiO₂/largely crystalline HfO₂ with an oxide layer of 50% La and 50% Lu, at 10.9×10¹⁴ cations/cm²", "family": "thinner and thicker dipole layers between amorphous silica and largely crystalline hafnia", "design": {"dopant": "La", "codopant": "Lu", "share": 50, "cations": 12}, "added_cations_1e14_per_cm2": {"La": 5.44, "Lu": 5.44}, "method": "Learned potentials made this structure. NEP89 quenched the two films, and PET-MAD relaxed them, and then, with every mass set to 25 u, melted the middle of the stack at 5000 K, held it at 3200 K for 4.5 ps, cooled it to 1400 K in 9 ps and then to 100 K, and relaxed it. r²SCAN at 500 eV (PAW, Γ point, dipole correction) then relaxed it for up to 12 steps, towards 0.12 eV/Å. Atoms tagged 0 stayed where the potentials put them, and those tagged 2 moved as one body. The undoped stacks' and crystalline oxides' values were calculated beforehand in the DFT code, with the same PAW files. A threshold shift is the vacuum step of a blank, which is the same stack with a layer of HfO₂, less this stack's. The blank's layer has as many cations as this one. What HSE06 adds to the blank is taken from a blank with eight. No cell was tested for whether bonds still join the silica to the hafnia.", "check_against_measurements": "At this dose the method failed its check. With La, Al and Y, mean shifts from the blank were 0.37 V off, where predicting no shift gives 0.29, though the three came out in the measured order. From the stack with no layer, which wasn't the check's zero, they were 0.20 V off. The measured values were interpolated or scaled from other doses, and the other elements and quantities are unchecked at this one. Measured with La alone, in other stacks: −55 mV for each 10¹⁴/cm² (Suarez-Segovia et al., IEEE Electron Device Letters), and −0.35 V from a cap of unknown dose (Sato et al., VLSI Symposium 2008). No measured shift was compared for Lu.", "limits": "There is no silicon channel, gate metal or fixed charge, and the layer was put at the interface by hand. The potentials have no explicit long-range electrostatics. PET-MAD's energies favour large dipoles more than r²SCAN's do, so it probably exaggerates differences between layers. The slab's free faces can set its gap. The melt's height is fixed by an assumed volume for each oxide, which the added thickness mostly repeats.", "note": "This is one small glass. Its step scatters from glass to glass by 0.6 to 1.2 V, depending on the layer, so only the mean of many is a prediction. A state's shares are as the DFT code divides it among the atoms, and another division would give other shares.", "zero_of_the_shifts": "The blank only adds HfO₂ to HfO₂, which should shift nothing, yet its vacuum step lies 0.41 ± 0.05 V from that of the stack with no layer, for an unknown cause. So the zero of these shifts is unsure by about that much, and those from the blank were mostly more negative than the measured ones.", "threshold_shift_of_all_cells_V": {"mean": -0.626, "standard_error": 0.07, "cells": 127, "mean_from_the_stack_with_no_layer": -0.213}, "r2SCAN": {"vacuum_step_hafnia_less_silica_eV": -1.297, "slab_gap_eV": 3.793, "highest_filled_state_shares": {"Si": 0.0, "O": 0.94, "Hf": 0.05, "Lu": 0.0, "La": 0.0}, "lowest_empty_state_shares": {"Si": 0.01, "O": 0.52, "Hf": 0.29, "Lu": 0.04, "La": 0.15}, "threshold_shift_V": -0.525, "largest_force_left_eV_per_angstrom": 0.112, "dopants": {"La": {"effective_coordination_number": 5.5, "oxygen_bond_angstrom": 2.429, "share_of_its_oxygens_on_Si": 0.46, "share_of_its_oxygens_on_Hf": 0.46}, "Lu": {"effective_coordination_number": 5.69, "oxygen_bond_angstrom": 2.235, "share_of_its_oxygens_on_Si": 0.43, "share_of_its_oxygens_on_Hf": 0.54}}, "Si_O_Si_bridges": 40, "oxygens_on_one_Si": 16, "O_O_bonds": 0}, "structure_from_the_learned_potentials": {"cell_angstrom": [10.5, 10.5, 30.0], "elements": "Si Si Si O O O O O Si O O O O O O O O O Si O Si O O O Si O O O O O Si O Si O O Si Si O Si Si Si O O O Si O O O Si O O Si O Si Si O O O O O O O O Si O O O Si Si O Si Si Hf O O Hf Hf O Hf O O O O O O Hf O Hf O Hf Hf O O Hf Hf O O O O Hf O O Hf O O O O Hf Hf Hf O Hf O O O O O Hf O O O O O Hf O Hf Hf O Hf O O O Hf O Hf O O O O O Hf O O O O O Lu O O O La Lu O O O La Lu O O Lu Lu O La O O O Lu O O O O La La La", "tags": "101000110010010110110100101010110101100011110110011011010001100101011000122122212221121222221212122211121121112211112121112121221111222221211121111111111111111111111111111111", "positions_angstrom": [[4.905, 9.55, 10.446], [5.356, 6.507, 5.636], [5.486, 1.675, 8.978], [4.18, 5.397, 5.475], [1.628, 4.806, 5.404], [1.114, 8.47, 7.57], [4.822, 2.7, 10.006], [5.659, 4.39, 11.86], [8.049, 5.33, 5.848], [6.78, 2.412, 8.301], [3.192, 8.684, 21.059], [6.089, 2.103, 5.784], [2.906, 4.525, 7.699], [1.293, 5.065, 15.47], [0.042, 10.028, 5.771], [1.451, 5.804, 9.652], [8.818, 0.12, 12.138], [6.75, 5.894, 5.043], [2.868, 5.608, 8.912], [5.107, 9.501, 12.062], [1.043, 8.726, 5.978], [5.358, 8.195, 9.612], [2.514, 9.02, 5.419], [9.442, 9.755, 8.104], [0.384, 1.849, 9.272], [4.476, 9.098, 7.322], [3.907, 0.921, 14.739], [7.927, 3.803, 6.356], [1.821, 10.128, 12.381], [8.487, 1.21, 6.553], [0.304, 4.767, 10.17], [1.486, 1.032, 10.118], [0.017, 8.71, 8.728], [10.062, 8.417, 14.207], [3.513, 2.834, 5.762], [2.614, 6.013, 15.346], [0.794, 8.397, 15.267], [0.571, 7.324, 5.318], [4.574, 1.642, 6.135], [4.758, 7.742, 8.156], [6.64, 3.31, 12.686], [9.393, 1.61, 9.92], [3.31, 9.69, 10.201], [5.675, 2.386, 13.576], [0.358, 5.767, 5.756], [0.813, 3.363, 9.547], [0.729, 9.096, 10.124], [5.62, 6.753, 7.219], [9.351, 6.058, 8.282], [3.195, 3.418, 11.953], [9.311, 4.978, 9.477], [4.083, 9.208, 5.741], [3.957, 5.18, 10.042], [8.583, 7.789, 14.622], [9.804, 0.37, 6.975], [9.597, 7.442, 9.05], [4.896, 7.964, 5.017], [0.142, 5.61, 7.377], [4.504, 1.344, 7.74], [5.756, 0.298, 9.809], [7.608, 7.894, 13.322], [0.369, 1.413, 7.68], [4.37, 0.25, 5.318], [4.324, 3.898, 10.951], [9.456, 5.36, 5.021], [5.997, 5.877, 16.179], [3.315, 7.041, 8.322], [1.848, 10.095, 10.74], [8.911, 1.599, 11.464], [8.207, 6.273, 7.168], [3.06, 4.377, 6.076], [7.349, 2.369, 6.765], [4.722, 4.703, 17.311], [9.957, 4.975, 24.927], [6.46, 7.782, 24.982], [4.704, 4.677, 20.878], [1.21, 8.933, 24.551], [9.959, 10.225, 24.928], [8.208, 3.682, 24.556], [0.157, 4.978, 11.739], [1.209, 7.463, 23.161], [1.207, 4.939, 22.969], [2.957, 4.975, 24.922], [7.921, 8.776, 19.24], [1.395, 9.923, 15.146], [2.959, 1.1, 23.452], [2.386, 1.637, 17.568], [8.211, 8.932, 24.556], [6.456, 2.532, 24.983], [6.458, 1.096, 23.458], [1.208, 3.683, 24.551], [8.206, 2.212, 23.169], [6.545, 0.745, 20.91], [2.959, 6.349, 23.453], [6.174, 2.223, 19.308], [4.717, 10.188, 22.97], [7.88, 6.192, 18.715], [2.96, 7.785, 24.978], [4.714, 4.94, 22.971], [4.709, 3.683, 24.553], [10.04, 8.936, 20.934], [2.995, 6.049, 21.229], [1.451, 9.651, 20.958], [8.209, 7.462, 23.167], [0.811, 3.204, 19.543], [1.255, 0.603, 19.562], [8.208, 4.936, 22.972], [1.281, 4.892, 20.814], [10.02, 1.706, 19.417], [8.158, 9.833, 20.935], [4.711, 7.464, 23.164], [9.956, 1.097, 23.455], [1.547, 8.641, 19.116], [8.119, 1.915, 18.791], [10.204, 6.051, 21.208], [1.297, 2.385, 14.519], [8.208, 10.187, 22.973], [4.282, 1.205, 16.675], [6.458, 4.973, 24.93], [6.217, 3.421, 20.768], [5.068, 8.424, 14.603], [3.724, 3.3, 16.176], [1.207, 10.188, 22.969], [8.389, 1.308, 16.661], [9.962, 7.785, 24.979], [6.531, 7.248, 19.824], [4.712, 8.933, 24.553], [1.206, 2.212, 23.162], [2.813, 2.062, 19.72], [3.055, 0.748, 21.299], [6.325, 0.659, 16.742], [9.582, 1.011, 21.174], [6.46, 6.347, 23.456], [4.709, 2.214, 23.163], [9.958, 6.348, 23.454], [6.459, 10.223, 24.932], [2.96, 10.226, 24.921], [3.656, 9.818, 16.852], [2.957, 2.535, 24.977], [6.193, 6.094, 21.353], [4.819, 9.902, 20.799], [6.454, 8.729, 21.329], [9.959, 2.535, 24.98], [5.014, 8.5, 19.157], [2.932, 3.498, 21.106], [0.42, 8.154, 16.786], [3.109, 7.211, 19.37], [8.838, 6.253, 15.053], [1.433, 5.858, 19.086], [4.556, 0.876, 19.161], [10.006, 7.321, 19.158], [3.528, 2.974, 13.942], [4.248, 3.404, 18.946], [4.94, 5.874, 19.087], [6.356, 3.401, 17.47], [5.767, 8.594, 16.788], [0.124, 0.623, 13.635], [8.777, 0.794, 14.83], [7.84, 8.703, 15.737], [1.258, 3.136, 16.442], [3.353, 9.541, 13.974], [3.68, 5.378, 14.29], [5.879, 6.294, 13.736], [9.506, 3.045, 16.493], [9.999, 2.32, 12.433], [9.987, 0.556, 17.634], [1.509, 10.048, 17.519], [3.312, 6.222, 16.817], [2.093, 7.503, 14.739], [7.464, 2.339, 11.656], [7.562, 4.301, 13.575], [8.054, 4.954, 16.853], [10.048, 4.34, 13.676], [6.907, 10.248, 13.463]]}, "structure_after_r2SCAN": {"cell_angstrom": [10.5, 10.5, 30.0], "elements": "Si Si Si O O O O O Si O O O O O O O O O Si O Si O O O Si O O O O O Si O Si O O Si Si O Si Si Si O O O Si O O O Si O O Si O Si Si O O O O O O O O Si O O O Si Si O Si Si Hf O O Hf Hf O Hf O O O O O O Hf O Hf O Hf Hf O O Hf Hf O O O O Hf O O Hf O O O O Hf Hf Hf O Hf O O O O O Hf O O O O O Hf O Hf Hf O Hf O O O Hf O Hf O O O O O Hf O O O O O Lu O O O La Lu O O O La Lu O O Lu Lu O La O O O Lu O O O O La La La", "tags": "101000110010010110110100101010110101100011110110011011010001100101011000122122212221121222221212122211121121112211112121112121221111222221211121111111111111111111111111111111", "positions_angstrom": [[4.939, 9.522, 10.389], [5.356, 6.507, 5.636], [5.503, 1.646, 8.966], [4.18, 5.397, 5.475], [1.628, 4.806, 5.404], [1.114, 8.47, 7.57], [4.796, 2.632, 9.992], [5.72, 4.235, 11.819], [8.049, 5.33, 5.848], [6.78, 2.412, 8.301], [3.346, 8.213, 20.849], [6.089, 2.103, 5.784], [2.906, 4.525, 7.699], [1.43, 4.743, 15.443], [0.042, 10.028, 5.771], [1.474, 5.79, 9.662], [8.838, -0.059, 12.035], [6.75, 5.894, 5.043], [2.889, 5.598, 8.917], [5.084, 9.437, 12.003], [1.043, 8.726, 5.978], [5.413, 8.165, 9.586], [2.514, 9.02, 5.419], [9.442, 9.755, 8.104], [0.432, 1.824, 9.259], [4.476, 9.098, 7.322], [4.043, 0.603, 14.582], [7.927, 3.803, 6.356], [1.934, 10.033, 12.282], [8.487, 1.21, 6.553], [0.317, 4.746, 10.138], [1.574, 1.027, 10.071], [0.017, 8.71, 8.728], [10.196, 8.169, 13.981], [3.513, 2.834, 5.762], [2.744, 5.699, 15.279], [0.9, 8.077, 15.075], [0.571, 7.324, 5.318], [4.574, 1.642, 6.135], [4.758, 7.742, 8.156], [6.699, 3.107, 12.604], [9.452, 1.508, 9.869], [3.362, 9.663, 10.068], [5.721, 2.146, 13.43], [0.358, 5.767, 5.756], [0.825, 3.346, 9.519], [0.757, 9.094, 10.102], [5.62, 6.753, 7.219], [9.351, 6.058, 8.282], [3.198, 3.368, 11.925], [9.321, 4.966, 9.464], [4.083, 9.208, 5.741], [3.987, 5.146, 10.041], [8.708, 7.544, 14.372], [9.804, 0.37, 6.975], [9.603, 7.437, 9.054], [4.896, 7.964, 5.017], [0.142, 5.61, 7.377], [4.504, 1.344, 7.74], [5.806, 0.265, 9.776], [7.713, 7.652, 13.095], [0.369, 1.413, 7.68], [4.37, 0.25, 5.318], [4.335, 3.839, 10.93], [9.456, 5.36, 5.021], [6.132, 5.57, 16.036], [3.315, 7.041, 8.322], [1.922, 10.07, 10.65], [8.955, 1.426, 11.398], [8.207, 6.273, 7.168], [3.06, 4.377, 6.076], [7.349, 2.369, 6.765], [4.922, 4.309, 17.148], [10.125, 4.476, 24.724], [6.628, 7.283, 24.779], [4.864, 4.225, 20.688], [1.378, 8.434, 24.348], [10.127, 9.726, 24.725], [8.375, 3.183, 24.353], [0.168, 4.902, 11.712], [1.377, 6.964, 22.958], [1.375, 4.44, 22.766], [3.125, 4.476, 24.719], [8.073, 8.356, 19.027], [1.525, 9.596, 14.988], [3.127, 0.6, 23.249], [2.54, 1.254, 17.416], [8.378, 8.433, 24.352], [6.623, 2.033, 24.78], [6.626, 0.597, 23.255], [1.376, 3.184, 24.348], [8.374, 1.712, 22.966], [6.683, 0.289, 20.762], [3.127, 5.85, 23.25], [6.33, 1.775, 19.168], [4.885, 9.689, 22.767], [8.062, 5.771, 18.531], [3.127, 7.286, 24.775], [4.882, 4.44, 22.768], [4.877, 3.184, 24.35], [10.198, 8.478, 20.72], [3.156, 5.587, 21.013], [1.614, 9.189, 20.754], [8.377, 6.963, 22.964], [0.966, 2.773, 19.329], [1.408, 0.165, 19.38], [8.376, 4.437, 22.769], [1.443, 4.442, 20.605], [10.191, 1.27, 19.254], [8.317, 9.398, 20.725], [4.879, 6.964, 22.961], [10.124, 0.598, 23.252], [1.715, 8.212, 18.895], [8.254, 1.377, 18.688], [10.374, 5.582, 21.004], [1.392, 2.081, 14.455], [8.376, 9.688, 22.77], [4.419, 0.849, 16.51], [6.626, 4.474, 24.727], [6.364, 2.959, 20.624], [5.18, 8.136, 14.432], [3.865, 2.949, 16.055], [1.375, 9.689, 22.766], [8.513, 1.018, 16.547], [10.13, 7.285, 24.776], [6.699, 6.794, 19.64], [4.88, 8.434, 24.35], [1.374, 1.713, 22.958], [2.985, 1.608, 19.545], [3.213, 0.269, 21.106], [6.447, 0.312, 16.538], [9.773, 0.547, 21.004], [6.628, 5.847, 23.253], [4.877, 1.714, 22.96], [10.126, 5.849, 23.251], [6.627, 9.724, 24.728], [3.128, 9.726, 24.718], [3.799, 9.465, 16.687], [3.124, 2.036, 24.774], [6.364, 5.624, 21.155], [4.974, 9.425, 20.614], [6.635, 8.265, 21.132], [10.127, 2.035, 24.777], [5.181, 8.052, 18.967], [3.09, 3.034, 20.917], [0.491, 7.819, 16.584], [3.26, 6.751, 19.119], [8.98, 6.018, 14.826], [1.584, 5.395, 18.866], [4.72, 0.434, 18.996], [10.169, 6.896, 18.958], [3.594, 2.684, 13.844], [4.434, 2.958, 18.762], [5.122, 5.429, 18.914], [6.578, 3.039, 17.318], [5.899, 8.264, 16.635], [0.225, 0.373, 13.536], [8.884, 0.552, 14.709], [7.956, 8.453, 15.489], [1.374, 2.8, 16.405], [3.474, 9.268, 13.779], [3.808, 5.051, 14.236], [6.0, 6.043, 13.62], [9.632, 2.752, 16.429], [10.077, 2.102, 12.365], [10.171, 0.243, 17.418], [1.652, 9.662, 17.324], [3.48, 5.912, 16.735], [2.197, 7.151, 14.602], [7.535, 2.216, 11.534], [7.636, 4.028, 13.55], [8.208, 4.658, 16.605], [10.184, 4.085, 13.603], [6.988, 10.011, 13.43]]}, "run_times": ["melt and quench of 2 cells with the learned potential PET-MAD, 64 runs (174 atoms): 2,757 to 5,370 s each on 4 vCPUs (AMD EPYC, Intel Xeon).", "r²SCAN relaxation, 128 runs (174 atoms): 119 to 1,285 s each on 16 vCPUs (AMD EPYC, Intel Xeon).", "HSE06 single point, 3 runs (174 atoms): 583 to 1,109 s each on 16 vCPUs (AMD EPYC, Intel Xeon)."]}